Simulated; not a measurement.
{"formula": "MnCrNbO6", "space_group": "P4_2nm", "property": "effective masses", "method": {"name": "r²SCAN+U without spin–orbit coupling or phonons, as the bare bands' conductivity masses, averaged over each edge's carriers at 300 K", "program": "The DFT code and BoltzTraP2 26.3.1"}, "notes": ["A carrier's mass is the harmonic mean over directions.", "The distance to the next band is the least at one k-point, among the states within 0.1 eV of the edge.", "The moments are held in their order, which a real crystal may have lost at 300 K. Another order, even of nearly the same energy, can halve or double a heavy mass.", "Values are capped at 50 mₑ. A heavier mass is only rough, and the interpolation's noise can make it far too light.", "These masses can depend strongly on the U, and with the same U two codes differed by a quarter in one of our tests. Real carriers in such a crystal may hop as small polarons, which are left out.", "The remaining notes are on the crystal's structure and ground state.", "In our tests on oxides, the gap in r²SCAN with a U missed measured ones by 0.5 eV on average, and was about as often too wide as too narrow.", "r²SCAN+U can choose the wrong magnetic order, or give one to a crystal that really has none."], "caution": "Some of these results are doubtful; see the notes after them.", "values": {"electron_mass_mₑ": 1.6, "electron_masses_by_direction_mₑ": {"in the ab plane": 1.2, "along c": 5.8}, "electron_density_of_states_mass_mₑ": 1.8, "effective_density_of_conduction_states_at_300_K_per_cm3": 5.9e+19, "distance_to_the_next_conduction_band_of_its_spin_eV": 0.0, "hole_mass_mₑ": 6.2, "hole_masses_by_direction_mₑ": {"in the ab plane": 4.3, "along c": "over 50"}, "hole_density_of_states_mass_mₑ": 12, "effective_density_of_valence_states_at_300_K_per_cm3": 1.1e+21, "distance_to_the_next_valence_band_of_its_spin_eV": 0.0}, "structure": {"cell": {"a": 4.575, "c": 8.883}, "sites": [["Mn", "2a", 0, 0, 0], ["Cr", "2a", 0, 0, 0.3325], ["Nb", "2a", 0, 0, 0.6636], ["O", "4c", 0.1903, 0.1903, 0.1621], ["O", "4c", 0.1929, 0.1929, 0.8381], ["O", "4c", 0.2043, 0.2043, 0.5026]], "relaxed_in": "r²SCAN+U (U = 1.7 eV on Mn and 1 eV on Cr)", "starting_structure": "a calculated one from the Alexandria database"}, "ground_state": {"method": "r²SCAN+U", "program": "dft", "energy_above_hull_meV_per_atom": 10, "magnetic_order": "antiferromagnetic"}, "notes_on_the_results": {"notes": ["Holes: 4.26 mₑ in the ab plane and 60 along c, with a harmonic mean of 6.17. Their density-of-states mass, with all bands and valleys, is 12.3 mₑ. At the edge's own wavevector, the next band of its spin lies 0.16 eV lower. Among the states within 0.1 eV of the edge, that vertical distance falls to zero.", "The gap of these bands, 1.25 eV, is well under HSE06's, 2.46, but HSE06 can overstate the gaps of such compounds, so either may be the nearer.", "The magnetic cell is twice as large as the crystal's primitive cell. That folds the bands, so the next band can be the same one, brought from another wavevector."], "on_the_method": {"known_error": "We have no test on magnets or on bands as narrow as its holes', whose masses depend strongly on the functional and the U, and whose real carriers often hop as small polarons."}}, "run_times": {"this_property": ["r²SCAN+U single point with band energies, 7 runs (36 atoms, 128 k-points, spin-polarised): from 32 s (bands at 1 k-point) to 5.0 min (bands at 320 k-points) on 16 vCPUs (AMD EPYC), summing to 16 min.", "BoltzTraP2, band interpolation and Boltzmann transport (36 atoms, 16 bands, 231 irreducible k-points): 12 s on 4 vCPUs (AMD EPYC).", "Together these used 4.2 vCPU-hours."]}}